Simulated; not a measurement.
{"formula": "C2H14N2O16P4Sc2", "space_group": "P2/c", "property": "Bader charges", "method": {"name": "r²SCAN+rVV10, with Bader's analysis of the density", "program": "our DFT code", "known_error": "In our tests on over 100 crystals, our DFT code's and VASP's mean charges of an element differed by 0.01 e in the median, and by about 0.3 e at most, in perchlorates, where our DFT code's match a calculation with all the electrons."}, "notes": ["Sites are numbered by element in the order of the structure's list, and are given only where an element's atoms differ by 0.05 e or more.", "A Bader charge is not an oxidation state: in a salt it's usually smaller, and in an alloy it also counts how the atoms share the space.", "Our own script averages the atoms' charges, and gives any maximum of the density on a bond between two like atoms of a non-metal or metalloid to those atoms.", "The remaining notes are on the crystal's structure and ground state.", "The gap in r²SCAN+rVV10 is typically 20 to 30% too narrow, by our tests."], "structure": {"cell": {"a": 9.35, "b": 9.072, "c": 9.912, "beta": 119.68}, "sites": [["N", "4g", 0.1375, 0.2056, 0.1946], ["H", "4g", 0.0578, 0.0132, 0.6694], ["H", "4g", 0.1024, 0.1165, 0.4268], ["H", "4g", 0.1193, 0.2359, 0.0868], ["H", "4g", 0.1371, 0.2997, 0.254], ["H", "4g", 0.2527, 0.1594, 0.2524], ["H", "4g", 0.3952, 0.4098, 0.1316], ["H", "4g", 0.4629, 0.2918, 0.4934], ["Sc", "2e", 0, 0.6185, 0.25], ["Sc", "2f", 0.5, 0.8924, 0.25], ["C", "4g", 0.0125, 0.0943, 0.18], ["P", "4g", 0.234, 0.3994, 0.5633], ["P", "4g", 0.3286, 0.1556, 0.9748], ["O", "4g", 0.1167, 0.3523, 0.6189], ["O", "4g", 0.1447, 0.4405, 0.3905], ["O", "4g", 0.1641, 0.2342, 0.9112], ["O", "4g", 0.3247, 0.4608, 0.1645], ["O", "4g", 0.3433, 0.048, 0.0979], ["O", "4g", 0.3521, 0.0854, 0.8484], ["O", "4g", 0.3614, 0.2792, 0.5891], ["O", "4g", 0.4719, 0.2756, 0.0605]], "relaxed_in": "r²SCAN+rVV10", "starting_structure": "a measured one from the Crystallography Open Database"}, "values": {"mean_charges_e": {"N": -1.13, "H": 0.43, "Sc": 2.22, "C": 0.28, "P": 3.89, "O": -1.52}, "charges_of_unlike_sites_e": {"H1": 0.11, "H2": 0.09, "H3": 0.51, "H4": 0.51, "H5": 0.48, "H6": 0.65, "H7": 0.66, "O1": -1.55, "O2": -1.54, "O3": -1.54, "O4": -1.45, "O5": -1.54, "O6": -1.54, "O7": -1.54, "O8": -1.46}, "mean_basin_volumes_Å3": {"N": 11.9, "H": 3.0, "Sc": 8.3, "C": 7.8, "P": 2.8, "O": 15.9}}, "ground_state": {"method": "r²SCAN+rVV10", "program": "our DFT code", "energy_above_hull_meV_per_atom": 28, "magnetic_order": "none"}, "run_times": {"this_property": ["Our DFT code, r²SCAN+rVV10 single point with Bader charges (80 atoms, 60 k-points): 61 s on 16 vCPUs (AMD EPYC)."]}}